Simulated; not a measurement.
{"formula": "TlBaCu2Cl6", "space_group": "C2/c", "property": "electric field gradients and quadrupole couplings", "method": {"name": "r²SCAN+U+rVV10 (U = 3 eV on Cu)", "program": "dft", "known_error": "These runs use the DFT code's usual PAW data, as the ground state did."}, "notes": ["The gradients are for atoms at rest. Vzz is the tensor's principal value of largest size. A coupling is the size of eQVzz/h, for the isotope's tabulated quadrupole moment Q (Stone, IAEA, INDC(NDS)-0833, 2021). A site's number counts its element's sites in the structure's order.", "Spin–orbit coupling is left out, which can move the gradients at and beside Tl. In our tests it moved some heavy elements' by next to nothing, and Bi's in Bi₂Se₃ by over half.", "We haven't compared a gradient at Tl with measurement, so the known error doesn't cover it.", "The gradients are those of the magnetic state, whose order, uneven filling of the orbitals or slight distortion can give a site a gradient or an asymmetry that the structure's symmetry forbids. Where it makes a site's atoms differ, the largest is given. An NQR line leaves out the hyperfine field of that order, which would split it.", "The remaining notes are on the crystal's structure and ground state.", "r²SCAN+U+rVV10 can choose the wrong magnetic order, or give one to a crystal that really has none."], "caution": "Some of these results are doubtful; see the notes after them.", "values": {"sites": {"Tl": {"Vzz_1e21_V_per_m2": 3.2, "asymmetry": 0.06}, "Ba": {"Vzz_1e21_V_per_m2": 4.35, "asymmetry": 0.84, "isotope": "137Ba", "quadrupole_coupling_size_MHz": 24.8, "highest_NQR_line_MHz": 13.8}, "Cu": {"Vzz_1e21_V_per_m2": 3.29, "asymmetry": 0.86, "Vzz_axis": "at 90° to its shortest bond (to Cl)", "isotope": "63Cu", "quadrupole_coupling_size_MHz": 17.5, "highest_NQR_line_MHz": 9.78}, "Cl1": {"Vzz_1e21_V_per_m2": 9.99, "asymmetry": 0.23, "isotope": "35Cl", "quadrupole_coupling_size_MHz": 19.7, "highest_NQR_line_MHz": 9.95}, "Cl2": {"Vzz_1e21_V_per_m2": 10.8, "asymmetry": 0.31, "isotope": "35Cl", "quadrupole_coupling_size_MHz": 21.3, "highest_NQR_line_MHz": 10.8}, "Cl3": {"Vzz_1e21_V_per_m2": 14.7, "asymmetry": 0.42, "isotope": "35Cl", "quadrupole_coupling_size_MHz": 29.1, "highest_NQR_line_MHz": 15.0}}}, "structure": {"cell": {"a": 12.945, "b": 9.924, "c": 8.802, "beta": 98.51}, "sites": [["Tl", "4e", 0, 0.1203, 0.25], ["Ba", "4e", 0, 0.631, 0.25], ["Cu", "8f", 0.249, 0.3756, 0.248], ["Cl", "8f", 0.0928, 0.3815, 0.1016], ["Cl", "8f", 0.0986, 0.1291, 0.6], ["Cl", "8f", 0.2532, 0.1261, 0.2278]], "relaxed_in": "r²SCAN+U+rVV10 (U = 3 eV on Cu)", "starting_structure": "a calculated one from the Alexandria database"}, "ground_state": {"method": "r²SCAN+U+rVV10", "program": "dft", "energy_above_hull_meV_per_atom": 93, "magnetic_order": "antiferromagnetic", "kind_of_order_is_decided_in_this_method": false}, "notes_on_the_results": {"notes": ["By Löwdin's projections in the DFT code, Cu's d orbitals hold 9.66 electrons, and dxy + dx²−y² − (dxz + dyz)/2 − dz² is +0.08, with z along the axis of Vzz. These counts move charge from anions to cations, so they compare only between sites with like neighbours, and to about 0.03 electron. A positive imbalance makes Vzz more positive, but uneven p orbitals, which aren't counted, often outweigh it.", "At Tl, Ba, Cl1, Cl2 and Cl3, a coarser mesh of k-points may change the gradient by up to a quarter, or by 0.04 × 10²¹ V/m² where it is small.", "Where the asymmetry is near 1, Vzz's sign and axis say little.", "The remaining notes are on the crystal's structure and ground state.", "The crystal's relaxation moved far from the starting structure.", "The electrons with a U may settle in several states, and this is the lowest that a search found in this cell.", "The crystal comes out as a metal with its U, which suits insulators: a U favours moments, and an order of charges or orbitals that would open a gap can be missed."]}, "run_times": {"this_property": ["r²SCAN+U+rVV10 single point with electric field gradients, 3 runs (20 atoms, 384 k-points, spin-polarised): 3.5 to 12 min each on 16 vCPUs (Intel Xeon), summing to 19 min.", "r²SCAN+U+rVV10 search for the lowest filling of the orbitals with electric field gradients (20 atoms, 384 k-points, spin-polarised): 5.5 min on 16 vCPUs (Intel Xeon).", "r²SCAN+U+rVV10 single point with electric field gradients on a coarser k-mesh as a check, 3 runs (20 atoms, 180 k-points, spin-polarised): 2.4 to 5.3 min each on 16 vCPUs (Intel Xeon), summing to 12 min.", "r²SCAN+U+rVV10 search for the lowest filling of the orbitals with electric field gradients on a coarser k-mesh as a check (20 atoms, 180 k-points, spin-polarised): 3.0 min on 16 vCPUs (Intel Xeon).", "r²SCAN+U+rVV10 single point (20 atoms, 75 k-points, spin-polarised): 2.1 min on 16 vCPUs (Intel Xeon).", "Together these used 11 vCPU-hours."]}}